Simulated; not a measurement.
{"formula": "Cu2CdSiSe4", "space_group": "Pmn2_1", "property": "point defect", "of": {"defect": "Mg on Cu's site"}, "method": {"name": "r²SCAN supercell at one k-point, searched from several starting structures in PBEsol, corrected for its size, and set against HSE06's band edges", "program": "VASP 6.6.1, with our DFT code for the band edges and the permittivity, and pydefect 0.10.1 for the correction", "known_error": "Twenty donors' levels were 0.15 eV from measured ones on average, but the seven deeper than 0.1 eV were 0.4 off and the worst 1.4; formation energies were 0.5 eV off for Schottky and Frenkel pairs, nearly all in halides, and a like calculation of neutral oxygen vacancies was 0.8 eV off."}, "notes": ["Charges from +1 to −1 were calculated, in a supercell of 48 atoms whose images lie 9.5 Å apart. There, at one mean-value k-point, away from Γ, VASP relaxed nine defect structures with PBEsol, and then, with r²SCAN, the best at each charge that the defect held. A relaxation stops, often at its first step in the second functional, once it is predicted to gain under 4 meV more in the first or 8 meV in the second, and that gain is counted. One that runs out of steps may have up to 50 meV left. The size correction (after Kumagai and Oba) uses a static permittivity of 10.0 to 11.0 by axis.", "The remaining notes are on the crystal's structure and ground state.", "r²SCAN puts Cu's and Ag's filled d levels too high, so such a compound's gap is typically 0.6 to 1.1 eV too narrow, and can close."], "values": {"host_band_gap_eV": 1.57, "stable_charges": [1, 0], "further_charges_may_be_stable": true, "transition_levels": [{"charges": "+1/0", "above_valence_band_eV": 1.55, "below_conduction_band_eV": 0.02, "kind": "shallow donor"}], "formation_energy_with_fermi_level_at_valence_band_top_eV": {"+1": -0.08, "0": 1.47, "-1": 3.57}, "formation_energy_with_fermi_level_in_mid_gap_eV": 0.7, "growth_for_these_energies": {"favours_the_defect": "most", "chemical_potentials_from_elements_at_0_K_eV": {"Mg": -2.36, "Cu": -0.01}, "in_equilibrium_with": ["solid Cu₄Si from our own calculations", "solid Cd₄SiSe₆ from the Materials Project", "solid CdSe from the Materials Project", "solid Mg₂SiSe₄ from the Materials Project"]}}, "structure": {"cell": {"a": 8.016, "b": 6.809, "c": 6.569}, "sites": [["Cu", "4b", 0.2521, 0.1755, 0], ["Cd", "2a", 0, 0.6514, 0.0052], ["Si", "2a", 0, 0.3218, 0.5073], ["Se", "2a", 0, 0.2924, 0.1576], ["Se", "2a", 0, 0.6474, 0.6003], ["Se", "4b", 0.2277, 0.1572, 0.635]], "relaxed_in": "r²SCAN", "starting_structure": "a calculated one from the Materials Project"}, "ground_state": {"method": "r²SCAN", "program": "our DFT code", "energy_above_hull_meV_per_atom": 0, "magnetic_order": "none"}, "notes_on_the_results": {"notes": ["Aligned by the mean electrostatic potential, HSE06's valence-band top lies 0.62 eV below r²SCAN's, and its conduction-band bottom 0.15 eV above r²SCAN's, whose gap is 0.80 eV with the supercell's settings. Unless it is said below, a deep level stays put while those edges move, so its depth changes by that edge's shift.", "The level (+1/0) is shallow: no deeper state of its electron was found by a search that began in PBEsol, and a hydrogen-like model with a calculated band mass of 0.14 free-electron masses binds it by roughly 0.017 eV. No negative state was found to be stable in the gap (though the crossing (+1/−1) lies only 0.25 eV inside the conduction band).", "At a charge of +1, it has 4 Se at 2.54 Å, where Cu had 4 Se at 2.41 to 2.44 Å.", "At a charge of −1 it or the atoms near it can rearrange, but the best such structure that was found misses being stable by 0.53 eV where it comes nearest: it has 4 Se at 2.54 to 2.63 Å and 1 Si at 2.74 Å, where Cu had 4 Se at 2.41 to 2.44 Å, and one Si atom has moved 1.4 Å towards the defect's site.", "At a charge of −1 each of the search's usual starting structures that settled in PBEsol left the extra electrons in its conduction band, which lies too low, or just below it, in an orbital that reaches far from the defect. In the perfect supercell, the best of nine other k-points puts the lowest empty level 0.45 eV higher than the usual one does. So four distorted starting structures were relaxed again at that k-point, whose total energies can't be set against the usual one's. The lowest structure that kept those electrons localised was relaxed in r²SCAN at the usual k-point, and kept them there too.", "With the Fermi level less than 0.08 eV above the valence-band top its energy is below zero, so it would form until it had pushed the Fermi level back.", "A DX centre isn't ruled out, since the search tried only a few distorted starting structures at a charge of −1. Only the nearest neighbours are listed, so longer bonds may be left out."]}, "run_times": {"this_property": ["Our DFT code, r²SCAN single point (16 atoms, 36 k-points): 22 s on 4 vCPUs (AMD EPYC).", "Our DFT code, HSE06 single point with band energies (16 atoms, 54 k-points, bands at 1 k-point): 3.5 min on 16 vCPUs (AMD EPYC).", "Our DFT code, r²SCAN single point with band energies (16 atoms, 54 k-points, bands at 4 k-points): 33 s on 4 vCPUs (AMD EPYC).", "Our DFT code, r²SCAN DFPT Γ-point phonons, permittivity and Born charges with their ground state (16 atoms, 120 k-points, further k-points of its own for the field's response): 5.0 min on 16 vCPUs (AMD EPYC).", "pydefect, finite-size charge corrections, 9 runs: 2 s each on 4 vCPUs, summing to 18 s.", "Its runs, timed or not, include those on the perfect crystal, and any on an element, but not those behind its hull of competing phases."]}}